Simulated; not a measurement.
{"property": "hyperfine couplings of a paramagnetic defect, as ESR and ENDOR would see them", "host": "bixbyite Y₂O₃", "formula": "Y2O3", "defect": "Ge on a site of Y next to N on a site of O", "symbol": "Ge_Y–N_O", "charge": 3, "spin_S": "1/2", "lies_on": "site 2 of Y's 2 kinds (6 O at a mean 2.28 Å in the crystal)", "method": "Every coupling is calculated by DFT, and not measured, in the plane-wave PAW program VASP 6.6.1 (a patched build), with the tensors as in Szász, Hornos, Marsman and Gali (Phys. Rev. B 88, 075202). Each is under its method's name: the screened hybrid HSE06; DD-PBE0, an unscreened hybrid with a share of 1/ε∞ = 0.267 of exact exchange (with ε∞ from r²SCAN in our DFT code); the meta-GGA r²SCAN; or the GGA PBEsol. With less exact exchange a trapped carrier tends to spread further. The cell has 160 sites, on r²SCAN's lattice from our DFT code, with the Γ point alone, a cutoff of 400 eV and the PAW files Ge_d_GW, N, O and Y_sv. The starting structure and the spin came from an earlier search over sites, shapes and spins, in r²SCAN and HSE06 in our DFT code. HSE06 relaxed it at that spin, aiming at forces under 0.05 eV/Å. Each method was then made self-consistent at that one structure and spin, from HSE06's orbitals. The contact term includes VASP's perturbative term for the core's polarisation at N and O, which VASP finds with a GGA's potential in every method. It leaves out the frozen core's polarisation at Ge and Y. The calculation is scalar-relativistic, with no spin–orbit coupling, and so has no g shift and no orbital term. It has no vibrations either. Nuclear spins, moments and abundances are from EasySpin's table, after Stone (IAEA INDC(NDS)-0658 and 0650).", "lab_check": "For nuclei other than transition-metal guests' own, the method passed its check against 73 measured couplings of 45 centres: HSE06's median error in a coupling's size was 7%, with 65 within 30%. DD-PBE0's was 7%, r²SCAN's 10% and PBEsol's 19%. HSE06's median error in 16 measured quadrupole couplings' sizes was 8%, and 58 of 71 centres had the point group of their source's model. Signs weren't checked, and many of the measured values were read from abstracts or from others' tables. Another 8 measured centres have no finished calculation.", "known_error": "In tests in HSE06 on a few centres, the largest coupling of the atom with the most spin changed by up to 7% in a cell twice as large (5 centres, in SiC, AlN, Si₃N₄ and HfO₂), by up to 3% with a higher cutoff and finer grids (9 centres), and by under 1% when relaxed further (10). In the first two of those tests, weaker couplings changed by up to 11% and 6%. All of those were at the Γ point. For five more centres in smaller cells of InGaZnO₄, In₂O₃ and ZnO, three of them at a mean-value point, the higher cutoff and finer grids changed none by over 4%. In narrower gaps the spin reaches further, and the errors are larger: for Se⁺ in Si, in PBEsol, 512 sites on a mesh changed the nearest Si's coupling by about 20%, and a weaker one by over a factor of two. Each PAW file was tested on a few small radicals or free ions, against all-electron X2C in PySCF in the same functional, with the coupling's operator by our own code. Each isotope below has VASP's error in a for the worst test with s-like spin, and for the worst with pure p or d spin, whose a comes from polarisation alone, where there was such a test. Those errors are percentages of the all-electron HSE06 value, and a positive one lies on the side away from zero. With p or d spin, much of r²SCAN's and PBEsol's difference from HSE06 in a is this error in the core's treatment, so b and the atoms' spins compare the functionals more fairly. The field gradients weren't tested in that way. Quadrupole couplings of B, Zn, Ga, Ge and In may be somewhat off. Searching 61 defects again, with three times the random moves, found a lower state at 7 of their 183 stable charges (4%).", "definitions": "Couplings are for H = S·A·I, with the state's whole spin S, and include the sign of the isotope's magnetic moment. The isotropic part a is the contact term. The axial part b is half of the dipolar principal value of largest size, so an axial tensor has a + 2b along its axis and a − b across it. At g = 2, 28.0 MHz splits a line by 1 mT. Vzz is the electric field gradient's principal value of largest size, and η is |Vxx − Vyy|/|Vzz|. In the methods other than HSE06, b and Vzz are from the principal values whose axes lie nearest to HSE06's. An atom's spin is the net spin, in electrons, of all the space that is nearer to it than to any other atom, so a vacancy's is shared among its neighbours. The parts by angular momentum are those within its PAW sphere, which misses much of a diffuse orbital and can take in some of a neighbour's. Places are in Å from the defect's middle. They and the axes are in the Cartesian frame of the primitive cell below. A small v is a vacancy.", "structure_in_HSE06": {"in_words": "One Ge lies 0.53 Å from a 6-fold site of Y, with 4 O at 1.85 to 1.94 Å and 1 N at 1.90 Å. One N lies between the sites, with 1 O at 1.35 Å, 1 Ge at 1.90 Å and 1 Y at 3.13 Å. A 4-fold site of O is empty, 2.64 Å from the Ge and 1.52 Å from the N. Those two atoms are 1.90 Å apart.", "atoms_as_element_x_y_z_spin": ["Ge -1.35 0.34 -0.40 0.00", "N 0.55 0.35 -0.34 0.72", "O 0.93 1.18 -1.33 0.23", "O -1.98 1.65 -1.54 0.00", "O -1.94 -0.99 0.75 0.00", "O -1.61 -0.91 -1.85 0.01", "O -1.63 1.60 1.05 0.02", "Y 2.25 0.46 2.28 0.00", "Y 2.30 -2.41 -0.17 0.00", "Y -0.55 -2.02 2.32 0.00", "O 0.71 -3.39 1.12 0.00", "O 3.53 -1.03 1.15 0.00", "O 1.10 -1.13 3.47 0.00"]}, "spin_on_all_atoms_by_element": {"HSE06": {"Ge": -0.01, "N": 0.72, "O": 0.27, "Y": 0.01}, "DD-PBE0": {"Ge": -0.01, "N": 0.72, "O": 0.27, "Y": 0.01}, "r²SCAN": {"Ge": -0.01, "N": 0.71, "O": 0.28, "Y": 0.01}, "PBEsol": {"Ge": 0.0, "N": 0.66, "O": 0.32, "Y": 0.02}}, "isotopes": {"¹⁴N": {"I": "1", "γ/2π_MHz/T": 3.078, "Q_barn": 0.02044, "natural_abundance_percent": 99.632, "tests_on_radicals": {"with s-like spin": {"all_electron_a_in_HSE06_MHz": 127, "VASP's_error_percent": {"HSE06": 2, "r²SCAN": 13, "PBEsol": 5}}, "with pure p spin": {"all_electron_a_in_HSE06_MHz": 26.2, "VASP's_error_percent": {"HSE06": 6, "r²SCAN": 67, "PBEsol": 22}}, "VASP's_error_in_b_in_HSE06_percent": 3}}, "⁷³Ge": {"I": "9/2", "γ/2π_MHz/T": -1.49, "Q_barn": -0.19, "natural_abundance_percent": 7.73, "tests_on_radicals": {"with s-like spin": {"all_electron_a_in_HSE06_MHz": -209, "VASP's_error_percent": {"HSE06": -3, "r²SCAN": -4, "PBEsol": 0}}, "with pure p spin": {"all_electron_a_in_HSE06_MHz": -60.2, "VASP's_error_percent": {"HSE06": -12, "r²SCAN": -18, "PBEsol": 1}}, "VASP's_error_in_b_in_HSE06_percent": -1}}, "¹⁷O": {"I": "5/2", "γ/2π_MHz/T": -5.774, "Q_barn": -0.0256, "natural_abundance_percent": 0.038, "tests_on_radicals": {"with s-like spin": {"all_electron_a_in_HSE06_MHz": -275, "VASP's_error_percent": {"HSE06": 3, "r²SCAN": 15, "PBEsol": 6}}, "with pure p spin": {"all_electron_a_in_HSE06_MHz": -58.8, "VASP's_error_percent": {"HSE06": 5, "r²SCAN": 69, "PBEsol": 19}}, "VASP's_error_in_b_in_HSE06_percent": 2}}, "⁸⁹Y": {"I": "1/2", "γ/2π_MHz/T": -2.095, "natural_abundance_percent": 100.0, "tests_on_radicals": {"with pure d spin": "none", "with s-like spin": {"all_electron_a_in_HSE06_MHz": -782, "VASP's_error_percent": {"HSE06": 3, "r²SCAN": 4, "PBEsol": 3}}, "VASP's_error_in_b_in_HSE06_percent": 8}}}, "about_the_shells": "No symmetry was imposed on the runs. The approximate point group has those of the crystal's operations that keep the nearby atoms within 0.07 Å (0.2 Å in a flexible network, if its bonds match), and the main spins and their couplings within 15%, in HSE06 or on a mesh if one was run. Spins and tensors are averaged over it, since the supercell and its k-point often have less symmetry than the defect. Where they split like nuclei by more than that, the group found is too low. A shell is the nuclei of one element that lie about as far from the defect's middle and whose principal values match within about 5% of the largest, by symmetry or by chance. Its values are their mean, and its place, neighbours and axis are those of one of them. Only the defect's own atoms, those with the most spin and the most strongly coupled are given, and none that lies nearly as close to the defect's image in the next cell. The values are for one frozen structure, whose spin can be gathered on fewer atoms than ESR finds. A real centre that hops or tunnels between like distortions shows their average, and one on another of the host's sites may differ.", "approximate_point_group": "C1", "shells": [{"nucleus": "¹⁴N", "count": 1, "role": "the defect's own and the one with the most spin in HSE06", "place_Å": "0.55 0.35 -0.34", "neighbours": "1 O at 1.35 Å, 1 Ge at 1.90 Å and 1 Y at 3.13 Å", "spin_on_each_atom": {"HSE06": 0.721, "DD-PBE0": 0.725, "r²SCAN": 0.711, "PBEsol": 0.662}, "spin_in_its_sphere_in_HSE06": {"s": 0.02, "p": 0.473}, "isotropic_a_MHz": {"HSE06": 30.9, "DD-PBE0": 31.6, "r²SCAN": 52.7, "PBEsol": 18.9}, "core's_part_of_a_in_HSE06_MHz": -37.2, "axial_b_MHz": {"HSE06": 36.9, "DD-PBE0": 37.1, "r²SCAN": 37.3, "PBEsol": 33.1}, "principal_values_in_HSE06_MHz": [105, -7.62, -4.3], "axis_of_b_in_HSE06": "-0.05 0.78 0.63", "quadrupole_coupling_eQVzz/h_MHz": {"HSE06": -4.31, "DD-PBE0": -4.34, "r²SCAN": -4.29, "PBEsol": -3.84}, "η_in_HSE06": 0.89}, {"nucleus": "⁷³Ge", "count": 1, "role": "the defect's own", "place_Å": "-1.35 0.34 -0.40", "from_the_nearest_atom_with_the_most_spin_Å": 1.9, "neighbours": "4 O at 1.85 to 1.94 Å and 1 N at 1.90 Å", "spin_on_each_atom": {"HSE06": -0.005, "DD-PBE0": -0.005, "r²SCAN": -0.007, "PBEsol": -0.003}, "spin_in_its_sphere_in_HSE06": {"s": -0.007, "p": -0.009, "d": 0.003}, "isotropic_a_MHz": {"HSE06": 22.5, "DD-PBE0": 22.6, "r²SCAN": 23.8, "PBEsol": 22.2}, "axial_b_MHz": {"HSE06": 0.52, "DD-PBE0": 0.54, "r²SCAN": 0.57, "PBEsol": 0.38}, "principal_values_in_HSE06_MHz": [23.5, 22.1, 21.8], "axis_of_b_in_HSE06": "1.00 -0.03 -0.02", "quadrupole_coupling_eQVzz/h_MHz": {"HSE06": -10.9, "DD-PBE0": -11.0, "r²SCAN": -10.6, "PBEsol": -9.69}, "η_in_HSE06": 0.42}, {"nucleus": "¹⁷O", "count": 1, "place_Å": "0.93 1.18 -1.33", "from_the_nearest_atom_with_the_most_spin_Å": 1.35, "neighbours": "1 N at 1.35 Å and 3 Y at 2.42 to 2.69 Å", "spin_on_each_atom": {"HSE06": 0.23, "DD-PBE0": 0.228, "r²SCAN": 0.231, "PBEsol": 0.248}, "spin_in_its_sphere_in_HSE06": {"s": 0.004, "p": 0.185}, "isotropic_a_MHz": {"HSE06": -23.6, "DD-PBE0": -24.2, "r²SCAN": -38.4, "PBEsol": -9.98}, "core's_part_of_a_in_HSE06_MHz": 33.4, "axial_b_MHz": {"HSE06": -41.7, "DD-PBE0": -41.7, "r²SCAN": -41.2, "PBEsol": -42.0}, "principal_values_in_HSE06_MHz": [-107, 19.8, 16.6], "axis_of_b_in_HSE06": "-0.06 0.77 0.63", "quadrupole_coupling_eQVzz/h_MHz": {"HSE06": -11.8, "DD-PBE0": -11.8, "r²SCAN": -11.7, "PBEsol": -10.9}, "η_in_HSE06": 0.72}, {"nucleus": "¹⁷O", "count": 1, "place_Å": "-1.63 1.60 1.05", "from_the_nearest_atom_with_the_most_spin_Å": 2.87, "neighbours": "1 Ge at 1.94 Å and 3 Y at 2.34 to 2.40 Å", "spin_on_each_atom": {"HSE06": 0.019, "DD-PBE0": 0.019, "r²SCAN": 0.023, "PBEsol": 0.027}, "spin_in_its_sphere_in_HSE06": {"s": 0.001, "p": 0.016}, "isotropic_a_MHz": {"HSE06": -7.4, "DD-PBE0": -7.41, "r²SCAN": -8.74, "PBEsol": -7.29}, "core's_part_of_a_in_HSE06_MHz": 2.53, "axial_b_MHz": {"HSE06": -3.4, "DD-PBE0": -3.34, "r²SCAN": -4.02, "PBEsol": -4.3}, "principal_values_in_HSE06_MHz": [-14.2, -4.06, -3.94], "axis_of_b_in_HSE06": "0.86 -0.37 -0.35", "quadrupole_coupling_eQVzz/h_MHz": {"HSE06": -4.66, "DD-PBE0": -4.67, "r²SCAN": -4.58, "PBEsol": -4.37}, "η_in_HSE06": 0.28}, {"nucleus": "⁸⁹Y", "count": 1, "place_Å": "2.29 0.31 -3.14", "from_the_nearest_atom_with_the_most_spin_Å": 3.3, "neighbours": "6 O at 2.18 to 2.42 Å", "spin_on_each_atom": {"HSE06": 0.005, "DD-PBE0": 0.005, "r²SCAN": 0.005, "PBEsol": 0.007}, "spin_in_its_sphere_in_HSE06": {"s": 0.001, "p": 0.005, "d": 0.003, "f": 0.002}, "isotropic_a_MHz": {"HSE06": -6.29, "DD-PBE0": -6.2, "r²SCAN": -7.5, "PBEsol": -7.54}, "axial_b_MHz": {"HSE06": -1.13, "DD-PBE0": -1.12, "r²SCAN": -1.28, "PBEsol": -1.44}, "principal_values_in_HSE06_MHz": [-8.56, -5.18, -5.13], "axis_of_b_in_HSE06": "-0.60 0.33 0.72"}, {"nucleus": "¹⁷O", "count": 1, "place_Å": "-1.61 -0.91 -1.85", "from_the_nearest_atom_with_the_most_spin_Å": 2.93, "neighbours": "1 Ge at 1.93 Å and 3 Y at 2.35 to 2.40 Å", "spin_on_each_atom": {"HSE06": 0.012, "DD-PBE0": 0.012, "r²SCAN": 0.015, "PBEsol": 0.017}, "spin_in_its_sphere_in_HSE06": {"s": 0.001, "p": 0.01}, "isotropic_a_MHz": {"HSE06": -3.92, "DD-PBE0": -3.91, "r²SCAN": -4.77, "PBEsol": -3.97}, "core's_part_of_a_in_HSE06_MHz": 1.6, "axial_b_MHz": {"HSE06": -2.28, "DD-PBE0": -2.24, "r²SCAN": -2.71, "PBEsol": -2.82}, "principal_values_in_HSE06_MHz": [-8.48, -1.72, -1.57], "axis_of_b_in_HSE06": "0.81 0.20 0.55", "quadrupole_coupling_eQVzz/h_MHz": {"HSE06": -4.76, "DD-PBE0": -4.77, "r²SCAN": -4.68, "PBEsol": -4.47}, "η_in_HSE06": 0.3}, {"nucleus": "⁸⁹Y", "count": 1, "place_Å": "2.29 3.09 -0.71", "from_the_nearest_atom_with_the_most_spin_Å": 3.27, "neighbours": "6 O at 2.20 to 2.42 Å", "spin_on_each_atom": {"HSE06": 0.005, "DD-PBE0": 0.004, "r²SCAN": 0.005, "PBEsol": 0.007}, "spin_in_its_sphere_in_HSE06": {"s": 0.001, "p": 0.004, "d": 0.004, "f": 0.001}, "isotropic_a_MHz": {"HSE06": -5.8, "DD-PBE0": -5.72, "r²SCAN": -6.84, "PBEsol": -7.21}, "axial_b_MHz": {"HSE06": -0.77, "DD-PBE0": -0.76, "r²SCAN": -0.85, "PBEsol": -0.99}, "principal_values_in_HSE06_MHz": [-7.35, -5.04, -5.02], "axis_of_b_in_HSE06": "0.60 0.79 0.14"}, {"nucleus": "⁸⁹Y", "count": 1, "place_Å": "2.30 -2.41 -0.17", "from_the_nearest_atom_with_the_most_spin_Å": 3.27, "neighbours": "5 O at 2.16 to 2.28 Å", "spin_on_each_atom": {"HSE06": 0.003, "DD-PBE0": 0.003, "r²SCAN": 0.003, "PBEsol": 0.005}, "spin_in_its_sphere_in_HSE06": {"p": 0.001}, "isotropic_a_MHz": {"HSE06": -0.4, "DD-PBE0": -0.42, "r²SCAN": -0.44, "PBEsol": -0.82}, "axial_b_MHz": {"HSE06": -0.33, "DD-PBE0": -0.32, "r²SCAN": -0.36, "PBEsol": -0.37}, "principal_values_in_HSE06_MHz": [-1.05, -0.07, -0.07], "axis_of_b_in_HSE06": "-0.61 0.76 -0.21"}], "agreement_between_methods": {"about": "Each is against HSE06. The overlap is 1 − Σ|s − s′|/Σ(|s| + |s′|) over all atoms, and is 1 where their spins are the same. The counts and the mean are over the shells above that have a principal value of 5 MHz or more in HSE06, and the mean is of the changes' sizes, in the principal value whose axis lies nearest to that of HSE06's largest. DD-PBE0 has nearly HSE06's share of exact exchange in this host, so their agreement is little test.", "DD-PBE0": {"overlap_of_the_atoms'_spins": 1.0, "shells_with_the_same_sign_of_a": "7 of 7", "same_strongest_shell": true, "mean_change_in_the_largest_principal_value_percent": 1}, "r²SCAN": {"overlap_of_the_atoms'_spins": 0.99, "shells_with_the_same_sign_of_a": "7 of 7", "same_strongest_shell": false, "mean_change_in_the_largest_principal_value_percent": 16}, "PBEsol": {"overlap_of_the_atoms'_spins": 0.94, "shells_with_the_same_sign_of_a": "7 of 7", "same_strongest_shell": true, "mean_change_in_the_largest_principal_value_percent": 15}}, "host_crystal": {"space_group": "Ia-3", "primitive_cell_Å": ["5.3045 5.3045 5.3045", "5.3045 -5.3045 -5.3045", "-5.3045 5.3045 -5.3045"], "supercell_matrix": [[-1, 1, 0], [0, -1, 1], [1, 2, 1]], "nearest_image_Å": 15}, "run_times": ["a rough start in PBEsol or PBEsol+U, an HSE06 relaxation, and the couplings in HSE06 and then in the three other methods, in VASP (160 atoms): 9,262 s on 32 vCPUs (AMD EPYC)."]}